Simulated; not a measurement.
{"formula": "Mg6VO8", "space_group": "Fm-3m", "property": "electric field gradients and quadrupole couplings", "method": {"name": "r²SCAN+U (U = 1 eV on V)", "program": "dft", "known_error": "In our tests on 74 crystals, none a known magnet or with a U, 83 quadrupole couplings lay typically 10% from the measured ones, but small ones can be far off, and in four salts with nearly degenerate d orbitals Fe's Mössbauer splittings were mostly 1.6 to 3 times too large."}, "notes": ["The gradients are for atoms at rest. Vzz is the tensor's principal value of largest size. A coupling is the size of eQVzz/h, for the isotope's tabulated quadrupole moment Q (Stone, IAEA, INDC(NDS)-0833, 2021). A site's number counts its element's sites in the structure's order.", "The remaining notes are on the crystal's structure and ground state.", "r²SCAN+U can choose the wrong magnetic order, or give one to a crystal that really has none.", "A U can give moments to a compound with one d electron that really has none, as it does the metal SrVO₃, and VO₂, whose ions really pair."], "caution": "The crystal's structure or ground state is in some doubt; see the notes after the results.", "structure": {"cell": {"a": 8.399}, "sites": [["Mg", "24d", 0, 0.25, 0.25], ["V", "4a", 0, 0, 0], ["O", "8c", 0.25, 0.25, 0.25], ["O", "24e", 0.2305, 0, 0]], "relaxed_in": "r²SCAN+U (U = 1 eV on V)", "starting_structure": "a calculated one from the Alexandria database"}, "values": {"sites": {"Mg": {"Vzz_1e21_V_per_m2": 0.54, "asymmetry": 0.33, "isotope": "25Mg", "quadrupole_coupling_size_MHz": 2.58, "highest_NQR_line_MHz": 0.757}, "V": {"Vzz_1e21_V_per_m2": 10.5, "asymmetry": 0.19, "isotope": "51V", "quadrupole_coupling_size_MHz": 13.2, "highest_NQR_line_MHz": 2.81}, "O1": {"Vzz_1e21_V_per_m2": -0.34, "asymmetry": 0.65, "isotope": "17O", "quadrupole_coupling_size_MHz": 0.213, "highest_NQR_line_MHz": 0.06}, "O2": {"Vzz_1e21_V_per_m2": -1.75, "asymmetry": 0.17, "isotope": "17O", "quadrupole_coupling_size_MHz": 1.09, "highest_NQR_line_MHz": 0.324}}}, "ground_state": {"method": "r²SCAN+U", "program": "dft", "energy_above_hull_meV_per_atom": 25, "magnetic_order": "ferromagnetic", "kind_of_order_is_decided_in_this_method": false}, "notes_on_the_results": {"notes": ["The gradients are those of the magnetic state, whose order, uneven filling of the orbitals or slight distortion can give a site a gradient or an asymmetry that the structure's symmetry forbids. Where it makes a site's atoms differ, the largest is given. Vzz runs from −0.38 to +0.54 at Mg and from −1.75 to −0.85 at O2. An NQR line leaves out the hyperfine field of that order, which would split it.", "The remaining notes are on the crystal's structure and ground state.", "The magnetic order is undecided, since the lowest states are too close to rank with confidence.", "The gap depends on the order: in r²SCAN+U and on the same k-points, another state, with opposed spins and no net moment, has a gap that is 0.22 eV wider.", "The electrons with a U may settle in several states, and this is the lowest that a search found in this cell."]}, "run_times": {"this_property": ["r²SCAN+U single point with electric field gradients (15 atoms, 320 k-points, spin-polarised): 11 s on 16 vCPUs (AMD EPYC)."]}}